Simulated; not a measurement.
{"formula": "Sc3Ru2Ge", "space_group": "P4/mmm", "property": "relaxed structure and formation energy", "method": {"name": "r²SCAN", "program": "dft", "known_error": "On alloys and other crystals with few anions or none in our tests, it missed measured formation enthalpies by 0.05 eV per atom and volumes by 1.5% on average. Its competing phases and elements may have used any of our builds. Put on one zero, their energies agreed within 0.13 meV per atom in nine of ten, but about one magnetic run in fifty ended in another state."}, "notes": ["A learned potential took the relaxation's first steps, and DFT finished it. No distortion of lower symmetry was looked for, except any that an order of spins or orbitals brings, so the crystal may be unstable against one.", "The hull is built from a list of measured and predicted phases of these elements, in the same method. Most of those were relaxed by a learned potential and then loosely by DFT, which in a few left the potential's cell as it was.", "In our tests the cohesive energies of 22 transition metals missed by 0.4 eV per atom on average, and a compound carries its elements' errors in proportion.", "The states at the Fermi level are averaged over about 0.1 eV.", "A label such as Sc1 counts that element's sites, in the structure's order.", "The formation energy is relative to hcp Sc (ferromagnetic in r²SCAN, unlike the real metal; the moments lower that metal by about 40 meV per Sc atom), hcp Ru and diamond Ge.", "Our list of phases has no other structure of this formula, so none was compared."], "structure": {"cell": {"a": 3.301, "c": 9.339}, "sites": [["Sc", "1a", 0, 0, 0], ["Sc", "2g", 0, 0, 0.3238], ["Ru", "2h", 0.5, 0.5, 0.1705], ["Ge", "1d", 0.5, 0.5, 0.5]], "relaxed_in": "r²SCAN", "before_relaxation": {"source": "a calculated one from the Alexandria database", "space_group": "P4/mmm", "cell": {"a": 3.311, "c": 9.413}, "sites": [["Sc", "1a", 0, 0, 0], ["Sc", "2g", 0, 0, 0.3243], ["Ru", "2h", 0.5, 0.5, 0.1699], ["Ge", "1d", 0.5, 0.5, 0.5]]}}, "values": {"formation_energy_eV_per_atom": -0.705, "energy_above_hull_meV_per_atom": 23, "cohesive_energy_eV_per_atom": 5.46, "band_gap_eV": 0.0, "states_at_fermi_level_per_eV_per_atom": 0.36, "unenhanced_sommerfeld_coefficient_mJ_per_K2_per_mol_of_atoms": 0.85, "density_g_per_cm3": 6.69, "volume_Å3_per_atom": 16.96, "magnetic_order": "none", "dimensions_of_bonding": 3, "is_polar": false, "nearest_neighbours_Å": {"Sc–Ru": 2.74, "Sc–Ge": 2.86}, "neighbours": {"Sc1": "8 Ru at 2.83 Å and 6 Sc (2 at 3.02 and 4 at 3.30 Å)", "Sc2": "4 Ru at 2.74 Å, 4 Ge at 2.86 Å and 6 Sc (1 at 3.02, 1 at 3.29 and 4 at 3.30 Å)", "Ru": "8 Sc (4 at 2.74 and 4 at 2.83 Å), 1 Ge at 3.08 Å and 1 Ru at 3.18 Å", "Ge": "8 Sc at 2.86 Å and 2 Ru at 3.08 Å"}, "shortest_distances_of_other_pairs_Å": {"Ge–Ge": 3.3}, "lowest_mixture_of_other_formulas": [{"formula": "Sc6Ru5Ge", "space_group": "Immm", "share_of_atoms": 0.696, "formation_energy_eV_per_atom": -0.658, "structure_is_from": "Alexandria"}, {"formula": "Sc5Ge3", "space_group": "P6_3/mcm", "share_of_atoms": 0.174, "formation_energy_eV_per_atom": -0.919, "structure_is_from": "the Materials Project"}, {"formula": "ScRuGe", "space_group": "P-62m", "share_of_atoms": 0.13, "formation_energy_eV_per_atom": -0.849, "structure_is_from": "the Materials Project"}], "energy_above_that_mixture_meV_per_atom": 23}, "notes_on_the_results": {"notes": ["The relaxed crystal is itself among the listed phases, one from Alexandria.", "No lower state came from starting with parallel spins."]}, "run_times": {"relaxation_and_ground_state": ["The learned potential PET-MAD, first guess at the structure, which DFT may not use (6 atoms): 8 s on 4 vCPUs (Intel Xeon).", "r²SCAN single point, 5 runs (6 atoms): from 10 s (324 k-points, light settings) to 18 s (100 k-points, spin-polarised) on 4 vCPUs (Intel Xeon), summing to 63 s.", "r²SCAN relaxation (6 atoms, 384 k-points, 4 steps): 12 s on 4 vCPUs (Intel Xeon).", "r²SCAN relaxation (6 atoms, 864 k-points, 4 steps): 9 s on 16 vCPUs (AMD EPYC).", "r²SCAN single point with band energies (6 atoms, 432 k-points, bands at 205 k-points): 16 s on 4 vCPUs (Intel Xeon).", "Together these used 9.0 vCPU-minutes."]}}